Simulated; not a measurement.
{"molecule": "Ga(NEt2)", "what": "The cross section and rate for the ionisation of (diethylamido)gallium by electrons, with its polarisability, in the gas", "formula": "C4H10GaN", "ligands": {"NEt2": "diethylamido"}, "about": "Each species is calculated as one molecule in vacuum, in its lowest form found. Molecules are chosen to fill series, and some have never been made.", "series": ["The ions of M(NEt2), in the gas", "The ions of GaX, in the gas", "The ions of GaHₙ(NEt2), in the gas", "The ions of GaMeₙ(NEt2), in the gas", "The ions of GaClₙ(NEt2), in the gas", "The ions of Ga(NEt2)ₙ, in the gas"], "method": {"structure": "The lowest form found of the neutral, a singlet, from starts that the learned potential OrbMol-v2 proposed. It was relaxed in ωB97X-D3(BJ), in PySCF.", "cross_section": "The binary-encounter-Bethe (BEB) model of Kim and Rudd (Phys. Rev. A 50, 3954), a formula with no fitted constant, on the binding and kinetic energies of Hartree–Fock orbitals from PySCF 2.15.1. Those are in def2-TZVP. The level with the largest share (99%) of the orbital that ωB97X-D3(BJ)'s ion lacks is moved to ωB97M-V's vertical ionisation energy, as is any that lies above that, and the others keep Hartree–Fock's energies, which are often too deep. The rates depend strongly on those levels, so they're rougher than the peak. It's the total over all the ions that a collision gives, but leaves out excitation followed by autoionisation. Orbitals of like energies are listed together. Atoms beyond Ne have that basis uncontracted, and SBKJC core potentials, after Huo and Kim (Chem. Phys. Lett. 319, 576). Ionisation from those cores is left out.", "on_G₀W₀'s_levels": "The same sum, on ωB97X-D3(BJ)'s orbitals in that basis, with their binding energies from PySCF's G₀W₀ (density-fitted, by analytic continuation), and with no level moved. Each estimates a band of the photoelectron spectrum, without spin–orbit coupling, though beyond about 20 eV a real band often breaks up into satellites. Levels that DFT puts deeper than 40 eV only keep DFT's energies, and are marked so. A level's make-up is Löwdin's, in the free atoms' orbitals.", "dipole_and_polarisability": "ωB97M-V without its VV10 term, in PySCF, with all electrons in x2c-TZVPPall and diffuse functions. The polarisability is the electronic part alone, from the dipole in small static fields."}, "checks_against_measurements": ["On 13 measured peak cross sections of main-group molecules (etchants, CO2 and halides of Si, Ga, Ge and Sn), BEB on Hartree–Fock's levels is off by a mean of 1.54 Å² (20.6%), and it misses the limits that were set beforehand (20% in values, 50% in their differences, and 85% of those with the right sign). Its mean signed error is -9.8%, and its largest is 3.71 Å². Its differences between related molecules are 38% off, and 10 of the 11 that are clearly not zero have the right sign. On those 13, BEB on G₀W₀'s levels is off by 22.7%, and misses the limits too. On 7 more (alcohols, oxides of nitrogen and C2H2), which are too few to judge, the two are off by 12.5% and 20.6%, or 16.1% and 19.5% with a rough value for SiMe4.", "The rates, and the cross sections away from the peak, aren't checked.", "On 240 measured photoelectron bands up to 20 eV, of 50 small closed-shell molecules with no metal (matched in order), G₀W₀ is off by a mean of 0.24 eV (1.6%) and at most 1.0 eV, which passes the limit of 3% that was set beforehand. On 58 measured first bands of closed shells, many with heavy atoms, G₀W₀ is off by a mean of 0.15 eV (1.3%) and at most 0.5 eV, which passes the limit of 3% that was set beforehand. Radicals' aren't checked.", "On 16 measured polarisabilities (of hydrides, halides, three metallocenes and OsO4), ωB97M-V is off by a mean of 0.31 Å³ (3.6%), which passes the limit of 6% that was set beforehand, as do its trends. It had no case like this one, so this counts as unchecked."], "vertical_ionisation_energy_eV": {"ωB97M-V": 7.73, "PBE0-D3(BJ)": 7.63, "r²SCAN-D4": 7.63, "B2GP-PLYP-D3(BJ)": 7.79, "CCSD(T)": 7.86}, "Hartree–Fock_orbitals_[binding_eV,kinetic_eV,electrons]": [[8.3, 26.8, 2], [8.9, 39.5, 2, "moved to the ionisation energy"], [13.0, 29.8, 2], [13.0, 39.6, 2], [13.3, 33.2, 2], [14.0, 29.5, 4], [14.9, 29.4, 2], [16.0, 34.5, 2], [16.3, 24.7, 2], [17.2, 30.3, 2], [17.4, 24.4, 2], [21.7, 37.5, 2], [22.6, 37.2, 2], [26.0, 41.0, 2], [28.0, 37.3, 2], [30.7, 295.9, 2], [31.0, 351.9, 8], [32.3, 95.5, 2], [122.2, 166.7, 6], [178.2, 88.7, 2], [305.7, 435.9, 8], [422.2, 601.9, 2]], "BEB_cross_section_Å²": {"8 eV": 0.0547, "10 eV": 0.871, "12 eV": 1.71, "15 eV": 3.21, "20 eV": 6.64, "30 eV": 11.6, "50 eV": 15.7, "70 eV": 16.5, "100 eV": 16.0, "200 eV": 12.8, "500 eV": 7.65, "1000 eV": 4.72}, "its_peak": {"eV": 72, "Å²": 16.5}, "BEB_rate_coefficient_for_Maxwellian_electrons_m³_per_s": {"kT = 2 eV": {"value": 9.3e-16, "with_the_methods'_highest_and_lowest_ionisation_energies": [8.9e-16, 9.7e-16]}, "kT = 3 eV": {"value": 5.3e-15, "with_the_methods'_highest_and_lowest_ionisation_energies": [5.2e-15, 5.4e-15]}, "kT = 5 eV": {"value": 2.7e-14, "with_the_methods'_highest_and_lowest_ionisation_energies": [2.7e-14, 2.7e-14]}, "kT = 10 eV": {"value": 1.2e-13, "with_the_methods'_highest_and_lowest_ionisation_energies": [1.2e-13, 1.2e-13]}}, "on_G₀W₀'s_levels": {"G₀W₀_levels_[binding_eV,kinetic_eV,electrons,make-up]": [[8.0, 40.5, 2, "67% N 2p"], [8.4, 33.2, 2, "44% Ga 4s, 24% Ga 4p"], [12.1, 41.3, 2, "70% C 2p"], [12.5, 31.0, 4, "44% C 2p, 31% H 1s"], [13.2, 30.1, 4, "54% C 2p, 38% H 1s"], [14.0, 31.0, 2, "53% C 2p, 35% H 1s"], [14.8, 35.4, 2, "54% C 2p, 22% N 2p"], [15.3, 25.2, 2, "65% C 2p, 31% H 1s"], [15.9, 31.5, 2, "57% C 2p"], [16.0, 24.9, 2, "59% C 2p, 25% H 1s"], [19.3, 41.5, 2, "29% C 2p, 26% H 1s"], [20.2, 38.6, 2, "39% C 2s, 33% H 1s"], [22.8, 53.6, 2, "41% C 2s, 27% H 1s"], [24.8, 109.3, 2, "43% C 2s, 23% Ga 3d"], [25.0, 281.1, 2, "76% Ga 3d"], [25.4, 347.1, 8, "98% Ga 3d"], [27.3, 51.1, 2, "38% N 2s, 30% C 2s"], [104.3, 165.6, 6, "100% Ga 3p", "DFT's"], [155.1, 87.9, 2, "100% Ga 3s", "DFT's"], [279.8, 435.5, 8, "99% C 1s", "DFT's"], [391.1, 601.4, 2, "100% N 1s", "DFT's"]], "BEB_cross_section_Å²": {"10 eV": 0.711, "12 eV": 1.47, "15 eV": 3.33, "20 eV": 7.23, "30 eV": 12.7, "50 eV": 17.1, "70 eV": 17.9, "100 eV": 17.3, "200 eV": 13.8, "500 eV": 8.32, "1000 eV": 5.14}, "its_peak": {"eV": 72, "Å²": 17.9}, "BEB_rate_coefficient_for_Maxwellian_electrons_m³_per_s": {"kT = 2 eV": 8.4e-16, "kT = 3 eV": 5.2e-15, "kT = 5 eV": 2.8e-14, "kT = 10 eV": 1.3e-13}, "agreement": "Its first level, at 8.04 eV, is 4% above ωB97M-V's vertical ionisation energy. Its peak is 8% above that on Hartree–Fock's levels, and its rate at kT = 3 eV is 2% below theirs."}, "in_ωB97M-V": {"dipole_moment_D": 0.9, "mean_polarisability_Å³": 14.3}, "atoms_in_ωB97X-D3(BJ)_Å": "Ga 0.000 0.000 0.000; C 0.655 2.982 -0.203; C -0.498 2.666 -1.148; N -0.864 1.265 -1.103; C -1.961 0.933 -1.989; C -2.324 -0.546 -1.916; H 0.389 2.749 0.842; H 1.557 2.402 -0.466; H 0.925 4.048 -0.245; H -1.368 3.302 -0.885; H -0.213 2.957 -2.181; H -2.857 1.540 -1.739; H -1.704 1.193 -3.037; H -3.157 -0.787 -2.592; H -2.633 -0.830 -0.895; H -1.468 -1.180 -2.205", "run_times": ["ωB97X-D3(BJ) relaxations of a neutral species, with its vibrations, and its single points in four functionals and with spin–orbit coupling, and its ions at that structure, its Hartree–Fock orbitals and its dipole in small fields, in PySCF (16 atoms): 314 s on 8 vCPUs (AMD EPYC).", "ωB97X-D3(BJ) single points of a neutral and its cation, with the neutral's Hartree–Fock orbitals and G0W0 levels, in PySCF (16 atoms): 123 s on 4 vCPUs (AMD EPYC)."]}